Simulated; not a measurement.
{"material": "amorphous Sb₁₂Ge₁₁As₆Te₇₁", "nominal_atomic_percent": {"As": 6.0, "Ge": 11.0, "Sb": 12.0, "Te": 71.0}, "how_its_cells_were_made": "A learned potential (a NEP) cooled 6 melts of about 100 atoms (starting temperature 1200 K) at 0.7 K/ps, under 0.3 GPa, and another, PET-MAD, annealed them. VASP, in r²SCAN+rVV10 without spin, then relaxed each glass's atoms and volume at 0 K. The melts were cooled under a load, which was chosen to bring six trial glasses near their measured densities. So fast a quench leaves more disorder than a real glass has, and the composition may really crystallise or unmix.", "cell": "Number 5 of 6. One cell's values scatter about the glass's.", "atoms_in_the_cell": {"As": 6, "Ge": 11, "Sb": 12, "Te": 71}, "structure": {"method": "A learned potential's quench, last relaxed in r²SCAN+rVV10 by our DFT code.", "cubic_cell_side_angstrom": 15.257, "positions_angstrom": {"As": [[6.15, 7.73, 6.37], [10.28, 8.36, 10.96], [11.86, 12.68, 5.77], [8.32, 14.73, 5.82], [7.73, 13.85, 2.05], [4.52, 6.56, 4.92]], "Ge": [[1.11, 7.07, 13.4], [4.5, 9.61, 6.65], [12.55, 5.99, 4.82], [4.04, 2.78, 3.72], [6.7, 1.7, 10.37], [13.52, 4.05, 10.92], [9.62, 4.6, 10.46], [7.94, 8.05, 10.25], [4.88, 12.28, 15.15], [1.19, 7.16, 5.35], [10.16, 5.79, 1.76]], "Sb": [[15.1, 0.06, 6.81], [14.71, 0.63, 11.06], [2.21, 8.74, 1.89], [14.21, 3.89, 2.02], [10.14, 0.93, 8.61], [4.06, 14.87, 11.91], [3.18, 0.1, 1.33], [14.23, 0.44, 0.07], [0.17, 12.96, 3.35], [1.23, 12.12, 14.41], [8.62, 14.46, 13.45], [1.07, 6.79, 9.75]], "Te": [[6.53, 14.34, 10.58], [10.71, 10.57, 8.1], [9.06, 13.6, 8.11], [12.52, 2.12, 12.35], [6.59, 8.26, 12.47], [2.26, 14.19, 9.69], [3.95, 2.83, 1.12], [13.83, 13.03, 0.9], [11.01, 11.33, 11.65], [3.38, 2.59, 7.52], [7.61, 2.27, 8.0], [11.88, 4.18, 8.86], [6.95, 4.44, 14.35], [13.58, 11.46, 7.27], [8.84, 12.66, 4.21], [12.59, 6.69, 2.25], [8.52, 2.68, 12.04], [7.58, 1.11, 3.01], [10.41, 6.22, 12.41], [14.42, 10.32, 3.57], [2.17, 9.6, 5.33], [9.95, 14.03, 0.67], [5.34, 11.74, 5.43], [5.57, 14.83, 15.04], [12.26, 9.94, 13.77], [0.67, 9.35, 8.72], [14.54, 3.53, 7.3], [5.44, 5.75, 12.49], [11.9, 2.21, 1.69], [4.35, 2.47, 11.12], [1.99, 5.03, 14.78], [12.97, 3.4, 5.04], [13.22, 14.79, 8.89], [13.32, 14.58, 4.59], [3.12, 11.97, 1.79], [10.33, 1.2, 5.78], [14.17, 6.61, 11.77], [11.72, 11.13, 3.64], [7.16, 11.05, 0.35], [9.42, 4.52, 3.9], [10.16, 6.31, 5.85], [10.61, 9.79, 0.72], [1.86, 2.78, 5.19], [3.72, 11.68, 12.9], [14.8, 3.77, 14.46], [8.74, 7.74, 0.72], [10.21, 3.72, 0.1], [5.6, 10.1, 3.23], [11.1, 14.11, 12.0], [7.64, 11.81, 13.01], [3.85, 15.15, 7.62], [5.69, 5.99, 1.39], [7.64, 8.58, 4.41], [11.58, 7.99, 8.71], [4.27, 7.98, 0.04], [7.7, 5.76, 9.05], [2.93, 6.07, 7.02], [14.05, 7.47, 6.34], [15.15, 12.54, 11.82], [0.25, 8.98, 15.05], [5.15, 0.42, 4.15], [7.32, 10.21, 8.88], [1.41, 6.12, 2.94], [4.55, 10.2, 9.18], [0.25, 1.24, 2.45], [0.6, 3.11, 10.21], [0.85, 12.67, 6.53], [1.58, 15.12, 14.1], [2.82, 7.91, 11.62], [5.9, 4.35, 4.69], [14.06, 10.29, 10.68]]}}, "density": {"method": "The volume that VASP's r²SCAN+rVV10 gave after the learned potential's quench.", "known_error": "It was about 4% under the measured density in 32 chalcogenide glasses and films.", "g_per_cm3": 5.5}, "thermal_conductivity": {"method": "Calculated by the harmonic theory of Allen and Feldman, in r²SCAN+rVV10 without spin, by our plane-wave PAW DFT code. That relaxed the cell's atoms again at its volume, to 0.003 eV/Å, and found its force constants by perturbation theory, at 300 eV and Γ. They were interpolated to 4×4×4 wavevectors. The long-ranged forces of the Born charges are left out in this cell, where the filled and empty levels at that k-point, which may be a defect's, lie within 0.5 eV, and the levels there are smeared by 0.05 eV. A mode's diffusivity sums its couplings to the others by the heat flux, and we gave that sum's delta function a Gaussian's standard deviation of 0.27 meV, which is four spacings of the lower half of the modes. The modes have Bose–Einstein statistics, and the structure is frozen at every temperature. Anharmonicity, the long free paths of sound waves, any electrons' heat and a film's interfaces are left out.", "known_error": "It usually reads low, and it failed its check on changes. For about 35 chalcogenide glasses and films at room temperature, it gave a median of about 0.75 of the measured value, and 0.6 to 1.15 for eight in ten. Most bulk selenides read about 0.7, as did Ge₂Sb₂Te₅, the best-measured film, while one laboratory's films and two Te-rich glasses mostly read high. It followed the changes among bulk Ge–Ga–Se glasses, but among like tellurides it did worse than assuming none. Other temperatures are unchecked, and many such glasses soften or crystallise below 600 K.", "cautions": ["Some of these results are doubtful; see the notes after them."], "at_300_k_w_per_m_k": 0.128, "along_x_y_and_z_at_300_k_w_per_m_k": [0.131, 0.117, 0.135], "by_temperature_w_per_m_k": {"100 K": 0.121, "150 K": 0.125, "200 K": 0.127, "250 K": 0.127, "300 K": 0.128, "400 K": 0.128, "500 K": 0.128, "600 K": 0.128}, "notes_on_the_results": {"cautions": ["In this cell, some interpolated modes away from Γ are imaginary, and are left out."]}}, "run_times": ["r²SCAN+rVV10 relaxation, perturbation theory and Allen–Feldman sums in our DFT code (100 atoms): 3,656 s on 16 vCPUs (AMD EPYC)."]}